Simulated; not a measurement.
{"formula": "Sr2AuTe", "space_group": "Cmcm", "property": "band gap", "method": {"name": "HSE06, without phonons or spin–orbit coupling, but for the values that name the coupling", "program": "dft", "known_error": "In our tests HSE06 closed several narrow gaps, of up to 0.3 eV, and an optical one of 0.75 eV. A zero can also be false where the real crystal has a lower symmetry."}, "notes": ["The calculation keeps the crystal's symmetry, so it could miss a gap that needs orbitals or charges to order, or atoms to pair."], "values": {"band_gap_eV": 0.0, "band_gap_with_spin_orbit_eV": 0.0}, "structure": {"cell": {"a": 4.525, "b": 25.039, "c": 4.711}, "sites": [["Sr", "4c", 0, 0.0601, 0.25], ["Sr", "4c", 0, 0.3232, 0.25], ["Au", "4c", 0, 0.4648, 0.25], ["Te", "4c", 0, 0.1893, 0.25]], "relaxed_in": "r²SCAN+rVV10", "starting_structure": "a calculated one from the Alexandria database"}, "ground_state": {"method": "r²SCAN+rVV10", "program": "dft", "energy_above_hull_meV_per_atom": 91, "band_gap_eV": 0.0, "band_gap_with_spin_orbit_eV": 0.0, "magnetic_order": "none"}, "notes_on_the_results": {"notes": ["When HSE06 is made self-consistent with spin–orbit coupling, there is still no gap."]}, "run_times": {"this_property": ["HSE06 single point with band energies (8 atoms, 72 k-points, bands at 11 k-points): 29 s on 16 vCPUs (AMD EPYC).", "r²SCAN+SOC single point with band energies (8 atoms, 100 k-points, with a search for the band edges over many further k-points): 12 s on 16 vCPUs (AMD EPYC).", "HSE06+SOC single point with band energies (8 atoms, 72 k-points, bands at 4 k-points): 2.4 min on 32 vCPUs (AMD EPYC).", "r²SCAN single point, 2 runs (8 atoms): 7 s (30 k-points) and 24 s (432 k-points) on 4 vCPUs (Intel Xeon).", "r²SCAN single point with band energies (8 atoms, 243 k-points, bands at 152 k-points): 8 s on 16 vCPUs (AMD EPYC).", "Together these used 90 vCPU-minutes."]}}